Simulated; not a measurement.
{"formula": "MnPd4", "space_group": "I4/m", "property": "phonon spectrum", "method": {"name": "harmonic phonons by finite displacements in r²SCAN", "program": "The DFT code for the forces and phonopy 4.13 for the interpolation, with our own scripts for the force constants and sums", "known_error": "In our tests on crystals that r²SCAN makes magnetic metals, the highest optical frequency at Γ, without any longitudinal shift, was typically 4% from the measured one and at worst 19% (12 crystals), but it gave a stable ferromagnet (hcp Co) a large imaginary mode in two programs."}, "notes": ["The force constants are from frozen waves at 11 distinct wavevectors, on a superlattice that is at least 12 Å across.", "The electrons are smeared by 0.15 eV, which weakens any anomaly that comes from the Fermi surface.", "The sums over the modes are given whether or not the crystal survives to each temperature, and leave out anharmonicity, thermal expansion, the electrons' part and the spins' part.", "The k-points can move a metal's low modes far: in our tests a denser mesh raised one by half in one metal, and made a large imaginary one real in another.", "An instability that the Fermi surface causes between the calculated wavevectors could be missed, as could a weak one to a uniform strain.", "The Debye temperature is that of a Debye spectrum with the same mean frequency, and can lie far from the usual one, which rests on the sound waves.", "The dispersion's lines are in the reciprocal axes of the conventional cell, and run from Γ up to the wave that doubles the primitive cell. A point with * is interpolated, which is least sure for the lowest branches, and can make a real mode imaginary.", "Wavevectors q are in the reciprocal axes of the conventional cell. After ≡ comes the shortest equivalent one.", "The remaining notes are on the crystal's structure and ground state.", "A non-collinear magnetic order, of which none was calculated, may be lower.", "r²SCAN can give a metal moments that are too large, or that the real one lacks, and can choose the wrong order."], "structure": {"cell": {"a": 6.155, "c": 3.932}, "sites": [["Mn", "2a", 0, 0, 0], ["Pd", "8h", 0.2009, 0.3987, 0]], "relaxed_in": "r²SCAN", "starting_structure": "a calculated one, made by putting other elements into a structure from the Materials Project or the Crystallography Open Database and relaxing it with the learned potential PET-OMat"}, "values": {"has_imaginary_modes": false, "highest_frequency_cm-1": 218, "optical_frequencies_at_gamma_cm-1": [122, 123, 147, 147, 153, 166, 166, 173, 188, 188, 192, 198], "frequencies_at_zone_boundary_cm-1": {"q = (1/2, 1/2, 0)": [67, 85, 91, 109, 123, 132, 147, 148, 149, 169, 180, 181, 185, 186, 210], "q = (1/2, 0, 1/2)": [84, 86, 98, 108, 110, 118, 130, 134, 157, 169, 180, 189, 193, 197, 218], "q = (0, 0, 1) ≡ (1, 0, 0)": [101, 107, 119, 119, 121, 121, 125, 146, 146, 147, 176, 183, 193, 193, 208]}, "dispersion_cm-1": {"(ζ, 0, 0)": {"ζ = 0": [0, 0, 0, 122, 123, 147, 147, 153, 166, 166, 173, 188, 188, 192, 198], "ζ = 1/4*": [32, 37, 61, 111, 124, 144, 146, 149, 160, 166, 182, 183, 190, 194, 199], "ζ = 1/2": [62, 71, 93, 116, 126, 130, 143, 149, 151, 161, 169, 190, 196, 197, 200], "ζ = 3/4*": [88, 95, 100, 123, 124, 131, 139, 145, 150, 153, 163, 185, 195, 199, 205], "ζ = 1": [101, 107, 119, 119, 121, 121, 125, 146, 146, 147, 176, 183, 193, 193, 208]}, "(ζ, ζ, 0)": {"ζ = 0": [0, 0, 0, 122, 123, 147, 147, 153, 166, 166, 173, 188, 188, 192, 198], "ζ = 1/8*": [21, 27, 45, 118, 121, 146, 147, 149, 160, 170, 177, 187, 187, 193, 199], "ζ = 1/4*": [40, 52, 86, 107, 119, 136, 145, 152, 153, 175, 182, 183, 185, 190, 204], "ζ = 3/8*": [57, 76, 94, 120, 121, 121, 142, 148, 152, 178, 179, 180, 185, 187, 209], "ζ = 1/2": [67, 85, 91, 109, 123, 132, 147, 148, 149, 169, 180, 181, 185, 186, 210]}, "(0, 0, ζ)": {"ζ = 0": [0, 0, 0, 122, 123, 147, 147, 153, 166, 166, 173, 188, 188, 192, 198], "ζ = 1/4": [56, 56, 86, 112, 123, 129, 129, 142, 160, 161, 161, 198, 198, 198, 206], "ζ = 1/2": [97, 97, 99, 111, 111, 112, 125, 141, 151, 151, 164, 200, 204, 204, 209], "ζ = 3/4": [104, 104, 107, 109, 120, 127, 127, 130, 144, 144, 191, 196, 199, 199, 199], "ζ = 1": [101, 107, 119, 119, 121, 121, 125, 146, 146, 147, 176, 183, 193, 193, 208]}}, "density_of_states": {"bin_width_cm-1": 20, "percent_of_modes": [0, 1, 2, 5, 10, 15, 15, 15, 10, 19, 9]}, "mean_frequency_cm-1": 144, "mean_frequency_by_element_cm-1": {"Mn": 164, "Pd": 139}, "debye_temperature_of_the_mean_frequency_K": 276, "widest_gap_cm-1": 0, "zero_point_energy_meV_per_atom": 26.8, "vibrational_free_energy_meV_per_atom": {"50 K": 26, "100 K": 22, "200 K": 1, "298 K": -31, "600 K": -173, "1000 K": -421}, "vibrational_entropy_J_per_K_mol_atoms": {"50 K": 3.4, "100 K": 12.4, "200 K": 26.6, "298 K": 35.9, "600 K": 53.0, "1000 K": 65.6}, "isochoric_heat_capacity_J_per_K_mol_atoms": {"50 K": 8.0, "100 K": 17.5, "200 K": 22.7, "298 K": 23.9, "600 K": 24.7, "1000 K": 24.8}, "isochoric_specific_heat_at_298_K_J_per_g_K": 0.248, "mean_on_site_force_constant_N_per_m": {"Mn": 90, "Pd": 133}, "rms_displacement_along_one_axis_at_298_K_Å": {"Mn": 0.084, "Pd": 0.076}, "rms_displacement_along_one_axis_at_0_K_Å": {"Mn": 0.045, "Pd": 0.036}, "rms_displacement_by_axis_at_298_K_Å": {"Mn": {"c": 0.084, "perpendicular to c": 0.083}, "Pd": {"c": 0.076, "perpendicular to c": 0.076}}}, "ground_state": {"method": "r²SCAN", "program": "dft", "energy_above_hull_meV_per_atom": 9, "magnetic_order": "antiferromagnetic"}, "notes_on_the_results": {"notes": ["The zone's boundary is listed only where a wave doubles the cell. The softest mode there has 100% of its kinetic energy on Pd, and moves the atoms mostly perpendicular to c. Pd moves furthest.", "The spectrum has no gap wider than 6 cm⁻¹.", "The forces are those of its calculated antiferromagnetic order at 0 K."]}, "run_times": {"this_property": ["r²SCAN single point, 50 runs (spin-polarised): from 20 s (10 atoms, 576 k-points) to 13 min (40 atoms, 144 k-points) on 16 vCPUs, summing to 2.5 h.", "phonopy, phonon spectrum and thermal properties from given force constants (5 atoms): 2 s on 4 vCPUs (Intel Xeon).", "phonopy, phonon density of states from given force constants (5 atoms): 1 s on 4 vCPUs (Intel Xeon).", "phonopy, phonon dispersion from given force constants (5 atoms): 1 s on 4 vCPUs (Intel Xeon).", "Together these used 40 vCPU-hours."]}}